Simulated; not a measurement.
{"formula": "Sr3Bi2Te2S4", "space_group": "R-3m", "property": "effective masses", "method": {"name": "r²SCAN+rVV10 without spin–orbit coupling or phonons, as the bare bands' conductivity masses, averaged over each edge's carriers at 300 K", "program": "The DFT code and BoltzTraP2 26.3.1", "known_error": "In our tests on two lead chalcogenides, of whose gaps spin–orbit coupling takes much, masses without it were about four times the measured ones or more."}, "notes": ["A carrier's mass is the harmonic mean over directions.", "The distance to the next band is the least at one k-point, among the states within 0.1 eV of the edge.", "A density-of-states mass gives the effective density of states at 300 K, and can lie under the conductivity mass where a band isn't parabolic.", "The remaining notes are on the crystal's structure and ground state.", "The ground state's two gaps alone don't show whether spin–orbit coupling has inverted the bands.", "Without spin–orbit coupling, the gap in r²SCAN+rVV10 of a compound of Pb, Bi or Po can be far wider than the real one, as it is in PbTe and Bi₂Te₃.", "With spin–orbit coupling a gap in r²SCAN+rVV10 is usually too narrow, unless the bands are inverted, so it needn't be nearer the real one than the gap without."], "caution": "Some of these results are doubtful; see the notes after them.", "structure": {"cell": {"a": 4.261, "c": 61.865}, "sites": [["Sr", "3a", 0, 0, 0], ["Sr", "6c", 0, 0, 0.2773], ["Bi", "6c", 0, 0, 0.4458], ["Te", "6c", 0, 0, 0.1923], ["S", "6c", 0, 0, 0.0835], ["S", "6c", 0, 0, 0.3614]], "relaxed_in": "r²SCAN+rVV10", "starting_structure": "a calculated one, made by putting other elements into a structure from the Materials Project or the Crystallography Open Database and relaxing it with the learned potential PET-OMat"}, "values": {"electron_mass_mₑ": 0.26, "electron_masses_by_direction_mₑ": {"in the ab plane": 0.18, "along c": 3.1}, "electron_density_of_states_mass_mₑ": 0.33, "effective_density_of_conduction_states_at_300_K_per_cm3": 4.8e+18, "conduction_bottom_at": "Γ", "distance_to_the_next_conduction_band_eV": 0.19, "hole_mass_mₑ": 1.5, "hole_masses_by_direction_mₑ": {"in the ab plane": 1.1, "along c": 7.0}, "hole_density_of_states_mass_mₑ": 1.2, "effective_density_of_valence_states_at_300_K_per_cm3": 3.2e+19, "valence_top_at": "Γ", "distance_to_the_next_valence_band_eV": 0.46}, "ground_state": {"method": "r²SCAN+rVV10", "program": "dft", "energy_above_hull_meV_per_atom": 12, "magnetic_order": "none"}, "notes_on_the_results": {"notes": ["Spin–orbit coupling, which is left out, takes much of HSE06's gap, so the real masses may be far from these, and even several times lighter."]}, "run_times": {"this_property": ["r²SCAN+rVV10 single point with band energies (11 atoms, 49 k-points, bands at 24 k-points): 13 s on 4 vCPUs (AMD EPYC).", "r²SCAN+rVV10 single point with band energies, 5 runs (11 atoms, 49 k-points): from 7 s (bands at 62 k-points) to 19 s (bands at 320 k-points) on 16 vCPUs (AMD EPYC), summing to 57 s.", "BoltzTraP2, band interpolation and Boltzmann transport (11 atoms, 3 bands, 184 irreducible k-points): 10 s on 4 vCPUs (AMD EPYC).", "Together these used 17 vCPU-minutes."]}}